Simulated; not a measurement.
{"reaction": "[Cu(H₂O)₄]⁺ + CN⁻ ⇌ [Cu(CN)(H₂O)₃] + H₂O", "what": "Binding of CN⁻, to give Cu(I) with 1 × cyanide, at a net charge of 0", "ligand": {"name": "cyanide", "as_a_neutral_molecule": "HCN", "SMILES_without_its_movable_protons,_and_with_its_donors_numbered": "[C-:1]#[N:2]"}, "about": "An equilibrium in water at 25 °C and infinite dilution, of the sort that decides what wet etches, cleans and polishes dissolve and keep in solution. A complex here has one central atom, and is given in its lowest form found, with whatever number of bound waters that has. Ions and ligands are crossed to fill series, so many of these species would really precipitate, polymerise or react further, or form too slowly to be seen, and none of that is considered.", "series": ["Binding of CN⁻, to give M(I) with 1 × cyanide, at a net charge of 0", "Binding of L, with a charge of −1, to give Cu(I) with 1 × L, at a net charge of 0", "Binding of CN⁻, to give Cu(I) with n × cyanide, at a net charge of +1 − n"], "method": {"solvent": "There are two models of the water, both inside a continuum. The fuller one gives each solute 12 explicit outer waters, beyond any that are bound to its centre. The other has no outer waters. The continuum has no hydrogen bonds, and hydrates small or highly charged ions too weakly, so without outer waters a reaction that neutralises charge is often too favourable by many powers of ten.", "structures": "The learned potential OrbMol-v2, with a cheap continuum and corrections from DFT, searched the number of bound waters, the donors, the protons' places, the shape and the conformation. The lowest forms were then relaxed in B3LYP-D4 by PySCF, in C-PCM water with SMD's radii, with def2-SVP on H to F, def2-TZVP on heavier atoms (less the main groups' f functions), and diffuse functions on N, chalcogens and halogens. They were ranked by their free energy in ωB97M-V, the main method, less 8 kJ/mol for each bound water, which is our estimate of its gain from outer waters. The lowest was given outer waters, as were any close second and any likely form with one or two more bound waters, which may last only among outer ones. The lowest of those was then taken, by that method and the potential's vibrations, or by DFT's own where those were in doubt. It's used in every method. The model with no outer waters uses the form from which that cluster was begun, which needn't be its own lowest. Except under its clusters, a species is described below as it is with no outer waters.", "outer_waters": "The learned potential searched about 250 arrangements of the outer waters on that form, and B3LYP-D4 relaxed the whole of the likeliest cluster in which the solute keeps its protons and ligands. Its vibrations are from one-sided differences of DFT's forces, less the potential's estimate of their anharmonic error. A solute X has the chemical potential of X(H₂O)₁₂, less that of (H₂O)₁₂ at a twelfth of the liquid's concentration. One minimum so stands for the liquid's many arrangements. Bound waters may come off as it relaxes, which leaves more than 12 outer ones, and those further ones are subtracted at water's own chemical potential. The solute's conformation isn't searched again among the waters, so it may keep an inner hydrogen bond that they would really open. A free ligand, or an ion with only water's ligands, usually has the mean of two or three independent searches. Any CCSD(T) value with outer waters is ωB97M-V's, plus what CCSD(T) changes in the reaction without them, in which each proton is for this counted as H₃O⁺ less H₂O. There is none if a species has another form among the waters.", "free_energies": "All methods share the terms for nuclear motion: a rigid rotor with B3LYP-D4's unscaled harmonic vibrations, from differences of its forces, with Grimme's free-rotor entropy for modes under about 100 cm⁻¹. Small imaginary wavenumbers, which waters' nearly free turns often give, count as real. The terms include the spin's multiplicity and the symmetry number, which for a complex and its clusters is that of its donors on the nearest ideal polyhedron, halved if it's chiral and its ligand isn't. A linear complex has the whole molecule's, if that is larger. Other forms, conformers and orbital degeneracy aren't counted. Solutes are at 1 mol/L, and water is the pure liquid.", "energies": "Final energies are single points by PySCF, in the def2-TZVPD basis with density fitting, in SMD's continuum of water at 25 °C, with SMD18's radii for Br and I and at least 2 Å for each metal. Elements past Kr have def2's scalar-relativistic core potentials, and there is no other relativity, no spin–orbit coupling and no counterpoise correction. The second continuum is C-PCM, with 1.2 times the van der Waals radii (1.32 Å for H, and at least 2.4 Å for metals) and no surface tensions. The values in a vacuum are on the same structures. There most ions with two or more negative charges don't bind their last electrons, which only the basis holds in. CCSD(T) is a composite estimate of its basis limit in a vacuum, with ωB97M-V's solvation energy added: Hartree–Fock in quadruple zeta, MP2's correlation extrapolated from triple and quadruple zeta (both by PySCF), and Psi4's DLPNO-CCSD(T) less its local MP2 in triple zeta, with its normal cut-offs, but for a tight one on pairs and looser ones on triples. The bases are jun-cc-pV(n+d)Z for H, B to F and Al to Cl, cc-pwCVnZ for the d block, and aug-cc-pwCVnZ less its highest diffuse shell for the heavier p block, with core potentials from Cu on. The d block's outer cores and the heavier p block's d shells are correlated, and other cores are frozen. On 14 small reactions of ours, the local approximation was 0.014 eV (0.6% of their mean size) from canonical CCSD(T) on average, and at most 0.04 eV (3%), and bound every complex a little too weakly.", "water": "With outer waters, a water molecule's chemical potential is the step from (H₂O)₁₂ to (H₂O)₁₃, by the means of about 16 searches of each. Without them, it's that of one molecule in the continuum, at 55.34 mol/L.", "properties": "Charges, spins and Wiberg's bond orders are of ωB97M-V's orbitals in SMD, in intrinsic atomic orbitals that are built on the free atoms' Hartree–Fock orbitals. The frontier levels are that calculation's too, where the lowest empty one is often a diffuse state, and the dipole is about the centre of mass.", "tests": "Of 464 species that were searched again with twice the starts, 13 came out over 14 kJ/mol lower with outer waters, which is 2.5 powers of ten in a constant, and 13 as much higher. The largest fall was 25 kJ/mol. Of 925 searches of outer waters on ions that had several, 1 ended over 25 kJ/mol above their middle one, or the lower of two. Such a stray is left out, but wouldn't be noticed in a complex with a ligand, which nearly always has only one. In 189 reactions with no outer waters, ωB97M-V/def2-QZVPPD was 2.9 kJ/mol from the main method on average (4.2% of their free energies' mean size). In 189 reactions with no outer waters, ωB97M-V by Psi4 was 0.9 kJ/mol from the main method on average (1.3% of their free energies' mean size).", "runs": "The runs below include those on rival forms, whose warnings needn't apply to the forms that are used."}, "results": [{"model": "with 12 outer waters", "equation": "[Cu(H₂O)₄]⁺ + CN⁻ ⇌ [Cu(CN)(H₂O)₃] + H₂O", "known_error": "Against 553 binding constants that were measured, or follow from measured constants, ωB97M-V's values with 12 outer waters were 2.5 powers of ten off on average (50% of their mean size), with a mean error of +1.8. The other methods' average misses were: PBE0-D3(BJ) 3.3, r²SCAN-D4 2.9, CCSD(T) 2.5 (on 131). Between like-charged cases that differ only in the ion or the ligand, the 2741 changes were off by 67% of their measured mean size, and 92% of the 1754 of a power of ten or more had the right sign. Within one oxidation state, the 2708 changes were off by 67% of their measured mean size, and 92% of the 1736 of a power of ten or more had the right sign. The check of ωB97M-V, whose marks were 2 powers of ten, 50% and 85%, was missed. For the 270 with a ligand that we class, like this one, as binding by one donor, the mean error was +0.3, with a standard deviation of 1.9. For the 47 with this case's charges, the mean error was +0.0, with a standard deviation of 2.1. For the 5 with this ion, the mean error was −1.1, with a standard deviation of 1.3. For the 3 with this ligand, the mean error was +0.3.", "scatter": "Independent searches of one solute's outer waters scatter by about 6 kJ/mol, which here is a standard deviation of about 1.4 in the value.", "log₁₀ K of binding": {"ωB97M-V": 13.2, "PBE0-D3(BJ)": 14.3, "r²SCAN-D4": 18.4, "CCSD(T)": 15.9}, "agreement": "The 4 methods agree in sign, and span 5.2, or 39% of ωB97M-V's value. They share the structures and the model of the water, whose errors aren't in that spread."}, {"model": "with no outer waters", "equation": "[Cu(H₂O)₄]⁺ + CN⁻ ⇌ [Cu(CN)(H₂O)₃] + H₂O", "known_error": "Against 553 binding constants that were measured, or follow from measured constants, ωB97M-V's values with no outer waters were 9.3 powers of ten off on average (185% of their mean size), with a mean error of +9.3. The other methods' average misses were: PBE0-D3(BJ) 10.0, r²SCAN-D4 10.1, LC-ωPBE-D3(BJ) 10.4, CCSD(T) 9.1 (on 188). Between like-charged cases that differ only in the ion or the ligand, the 2741 changes were off by 121% of their measured mean size, and 93% of the 1754 of a power of ten or more had the right sign. Within one oxidation state, the 2708 changes were off by 120% of their measured mean size, and 93% of the 1736 of a power of ten or more had the right sign. The check of ωB97M-V, whose marks were 2 powers of ten, 50% and 85%, was missed. For the 270 with a ligand that we class, like this one, as binding by one donor, the mean error was +6.9, with a standard deviation of 5.1. For the 47 with this case's charges, the mean error was +7.4, with a standard deviation of 4.2. For the 5 with this ion, the mean error was +1.9, with a standard deviation of 2.8. For the 3 with this ligand, the mean error was +0.2.", "log₁₀ K of binding": {"ωB97M-V": 17.3, "PBE0-D3(BJ)": 19.6, "r²SCAN-D4": 23.2, "LC-ωPBE-D3(BJ)": 19.8, "CCSD(T)": 20.0}, "agreement": "The 5 methods agree in sign, and span 5.9, or 34% of ωB97M-V's value. They share the structures and the model of the water, whose errors aren't in that spread.", "in_another_continuum": {"ωB97M-V in C-PCM": 16.8}}], "free_energy's_parts_kJ_per_mol": {"ωB97M-V energy in a vacuum": -503.3, "ωB97M-V SMD solvation": 391.4, "B3LYP-D4 nuclear motion, with spin and symmetry": 12.9, "total with no outer waters": -99.0, "ωB97M-V change to the model with outer waters": 23.5, "total with 12 outer waters": -75.5}, "species": [{"species": "[Cu(H₂O)₄]⁺", "spin": "singlet", "coordination_number": 4, "shape": "tetrahedral", "bonds_to_the_centre": [{"donor": "H₂O", "B3LYP-D4_lengths_Å": [2.13, 2.135, 2.158, 2.171], "ωB97M-V_bond_orders": [0.12, 0.11, 0.1, 0.1]}], "ωB97M-V_charges_e": {"Cu": 0.76, "H₂O, on average": 0.06}, "most_positive_proton": {"on": "O", "ωB97M-V_charge_e": 0.43, "B3LYP-D4_bond_length_Å": 0.97}, "ωB97M-V_levels_eV": {"highest filled": -8.526, "lowest empty": 0.333}, "ωB97M-V_dipole_D": 4.19, "ωB97M-V_SMD_solvation_energy_kJ_per_mol": -285.2, "CCSD_T1_diagnostic": 0.0129, "B3LYP-D4_zero_point_energy_kJ_per_mol": 247.7, "B3LYP-D4_symmetric_stretch_of_the_bonds_to_the_centre_cm⁻¹": 277, "symmetry_number": 12, "searched": {"relaxations by the learned potential": 264, "constitutions ranked by DFT": 9, "forms that DFT began to relax": 6}, "other_forms": [{"form": "[Cu(H₂O)₃]⁺", "spin": "singlet", "shape": "T-shaped", "donors": {"H₂O": 3}, "free_energy_above_it_with_no_outer_waters_kJ_per_mol": {"ωB97M-V": -3.2, "PBE0-D3(BJ)": -3.8, "r²SCAN-D4": -4.4, "LC-ωPBE-D3(BJ)": -6.5}}, {"form": "[Cu(H₂O)₂]⁺", "spin": "singlet", "shape": "linear", "donors": {"H₂O": 2}, "free_energy_above_it_with_no_outer_waters_kJ_per_mol": {"ωB97M-V": -0.9, "PBE0-D3(BJ)": -2.3, "r²SCAN-D4": 0.8, "LC-ωPBE-D3(BJ)": -6.2}}], "forms_compared_with_outer_waters": {"about": "Each is from its own search, and as DFT left it. Their free energies are by ωB97M-V and the learned potential's vibrations, and are unsure by about 10 kJ/mol. ", "forms": [{"form": "[Cu(H₂O)₄]⁺", "spin": "singlet", "shape": "tetrahedral", "donors": {"H₂O": 4}, "free_energy_kJ_per_mol": 0}, {"form": "[Cu(H₂O)₃]⁺", "spin": "singlet", "shape": "trigonal planar", "donors": {"H₂O": 3}, "free_energy_kJ_per_mol": 6}]}, "its_clusters_with_outer_waters": [{"hydrogen_bonds_given_to_the_outer_waters": 8, "hydrogen_bonds_taken_from_them": 4, "ωB97M-V_charge_on_them_e": 0.31, "B3LYP-D4_bonds_to_the_centre_Å": {"H₂O": [2.062, 2.175, 2.176, 2.201]}, "ωB97M-V_chemical_potential_less_that_with_no_outer_waters_kJ_per_mol": -1.8}, {"hydrogen_bonds_given_to_the_outer_waters": 8, "hydrogen_bonds_taken_from_them": 4, "ωB97M-V_charge_on_them_e": 0.32, "B3LYP-D4_bonds_to_the_centre_Å": {"H₂O": [2.064, 2.183, 2.183, 2.208]}, "ωB97M-V_chemical_potential_less_that_with_no_outer_waters_kJ_per_mol": -3.8}]}, {"species": "CN⁻", "spin": "singlet", "ωB97M-V_most_negative_donor's_charge_e": -0.61, "ωB97M-V_levels_eV": {"highest filled": -9.935, "lowest empty": 2.224}, "ωB97M-V_dipole_D": 0.54, "ωB97M-V_SMD_solvation_energy_kJ_per_mol": -266.2, "CCSD_T1_diagnostic": 0.0174, "B3LYP-D4_zero_point_energy_kJ_per_mol": 12.9, "symmetry_number": 1, "searched": {"relaxations by the learned potential": 88, "constitutions ranked by DFT": 1, "forms that DFT began to relax": 4}, "its_clusters_with_outer_waters": [{"hydrogen_bonds_given_to_the_outer_waters": 0, "hydrogen_bonds_taken_from_them": 3, "ωB97M-V_charge_on_them_e": -0.23, "ωB97M-V_chemical_potential_less_that_with_no_outer_waters_kJ_per_mol": -8.0}, {"hydrogen_bonds_given_to_the_outer_waters": 0, "hydrogen_bonds_taken_from_them": 3, "ωB97M-V_charge_on_them_e": -0.22, "ωB97M-V_chemical_potential_less_that_with_no_outer_waters_kJ_per_mol": -2.8}, {"hydrogen_bonds_given_to_the_outer_waters": 0, "hydrogen_bonds_taken_from_them": 5, "ωB97M-V_charge_on_them_e": -0.25, "ωB97M-V_chemical_potential_less_that_with_no_outer_waters_kJ_per_mol": -12.7}]}, {"species": "[Cu(CN)(H₂O)₃]", "spin": "singlet", "coordination_number": 4, "shape": "irregular, and nearest to tetrahedral", "bonds_to_the_centre": [{"donor": "C of CN", "B3LYP-D4_lengths_Å": [1.882], "ωB97M-V_bond_orders": [0.52]}, {"donor": "H₂O", "B3LYP-D4_lengths_Å": [2.212, 2.215, 2.22], "ωB97M-V_bond_orders": [0.07, 0.07, 0.07]}], "ωB97M-V_charges_e": {"Cu": 0.68, "CN": -0.82, "H₂O, on average": 0.05}, "most_positive_proton": {"on": "O", "ωB97M-V_charge_e": 0.426, "B3LYP-D4_bond_length_Å": 0.97}, "ωB97M-V_levels_eV": {"highest filled": -8.809, "lowest empty": 0.707}, "ωB97M-V_dipole_D": 12.92, "ωB97M-V_SMD_solvation_energy_kJ_per_mol": -129.2, "CCSD_T1_diagnostic": 0.0162, "B3LYP-D4_zero_point_energy_kJ_per_mol": 205.2, "symmetry_number": 3, "searched": {"relaxations by the learned potential": 396, "constitutions ranked by DFT": 34, "forms that DFT began to relax": 7}, "other_forms": [{"form": "[Cu(CN)(H₂O)₂]", "spin": "singlet", "shape": "trigonal planar", "donors": {"C of CN": 1, "H₂O": 2}, "free_energy_above_it_with_no_outer_waters_kJ_per_mol": {"ωB97M-V": -6.4, "PBE0-D3(BJ)": -7.7, "r²SCAN-D4": -1.2, "LC-ωPBE-D3(BJ)": -8.8}}, {"form": "[Cu(CN)(H₂O)]", "spin": "singlet", "shape": "linear", "donors": {"C of CN": 1, "H₂O": 1}, "free_energy_above_it_with_no_outer_waters_kJ_per_mol": {"ωB97M-V": -9.5, "PBE0-D3(BJ)": -11.8, "r²SCAN-D4": 3.0, "LC-ωPBE-D3(BJ)": -12.9}}], "B3LYP-D4_harmonic_wavenumbers_cm⁻¹": "20 42 44 66 90 94 100 112 187 188 260 302 302 341 346 350 418 430 435 444 1574 1578 1580 2197 3762 3762 3764 3838 3838 3839", "B3LYP-D4_atoms_Å": "Cu 0.000 0.000 0.000; C -0.494 -1.729 0.553; N -0.804 -2.808 0.898; O -0.468 0.985 -1.933; O -0.540 1.927 0.949; O 2.041 0.823 -0.227; H 2.740 0.185 -0.013; H -0.926 0.404 -2.561; H -1.082 1.820 1.747; H 2.212 1.075 -1.149; H -1.078 1.727 -1.796; H 0.252 2.400 1.252", "forms_compared_with_outer_waters": {"about": "Each is from its own search, and as DFT left it. Their free energies are by ωB97M-V and the learned potential's vibrations, and are unsure by about 10 kJ/mol. ", "forms": [{"form": "[Cu(CN)(H₂O)₃]", "spin": "singlet", "shape": "tetrahedral", "donors": {"C of CN": 1, "H₂O": 3}, "free_energy_kJ_per_mol": 0}, {"form": "[Cu(CN)(H₂O)₂]", "spin": "singlet", "shape": "trigonal planar", "donors": {"C of CN": 1, "H₂O": 2}, "free_energy_kJ_per_mol": 9}]}, "its_clusters_with_outer_waters": [{"hydrogen_bonds_given_to_the_outer_waters": 6, "hydrogen_bonds_taken_from_them": 5, "ωB97M-V_charge_on_them_e": 0.09, "B3LYP-D4_bonds_to_the_centre_Å": {"C of CN": [1.881], "H₂O": [2.135, 2.217, 2.243]}, "ωB97M-V_chemical_potential_less_that_with_no_outer_waters_kJ_per_mol": 3.8}], "the_first_cluster's_B3LYP-D4_atoms_Å": "Cu 0.000 0.000 0.000; C -0.430 -1.620 0.852; N -0.737 -2.658 1.311; O -0.592 0.042 -2.163; O -0.982 1.925 0.498; O 1.852 1.045 -0.184; H 2.587 0.379 -0.217; H -1.341 -0.596 -2.241; H -1.821 1.720 0.979; H 1.930 1.568 -1.023; H -0.998 0.930 -2.290; H -0.364 2.375 1.117; O 2.031 2.373 -2.549; H 1.943 1.574 -3.126; H 2.924 2.711 -2.716; O 1.256 2.755 1.885; H 1.653 2.186 1.183; H 1.601 3.645 1.718; O -1.815 2.492 -1.996; H -1.616 3.341 -2.416; H -1.455 2.532 -1.076; O -3.969 0.779 -1.307; H -3.337 1.442 -1.653; H -3.615 -0.082 -1.624; O 1.561 -0.006 -3.812; H 1.273 0.025 -4.736; H 0.729 -0.093 -3.282; O -2.796 -1.588 -2.234; H -3.102 -1.917 -3.092; H -2.820 -2.368 -1.621; O -3.409 1.070 1.362; H -3.692 0.935 0.420; H -4.035 1.716 1.723; O 3.726 -0.902 -0.407; H 4.079 -1.206 0.443; H 3.129 -1.632 -0.716; O 1.928 -2.748 -1.318; H 1.115 -2.360 -0.955; H 2.008 -3.625 -0.866; O -2.789 -3.692 -0.495; H -3.629 -3.783 -0.019; H -2.146 -3.398 0.185; O 2.157 -5.199 -0.096; H 1.415 -5.286 0.554; H 2.965 -5.253 0.437; O 0.051 -5.321 1.662; H -0.663 -5.888 1.332; H -0.300 -4.400 1.588"}], "run_times": ["a search by a learned potential (OrbMol-v2, with a cheap continuum), with single points by B3LYP-D4 in C-PCM water in PySCF, 4 runs (2 to 16 atoms): 18 to 95 s each on 8 vCPUs (AMD EPYC).", "relaxation of the likeliest forms by B3LYP-D4 in C-PCM water, in PySCF, 6 runs (2 to 13 atoms): 17 to 305 s each on 4 vCPUs (AMD EPYC, Intel Xeon).", "a search by a learned potential (OrbMol-v2, with a cheap continuum), with single points and forces by B3LYP-D4 in C-PCM water in PySCF, 3 runs (12 to 13 atoms): 78 to 170 s each on 8 vCPUs (AMD EPYC, Intel Xeon).", "vibrations by B3LYP-D4 in C-PCM water, in PySCF, 8 runs (2 to 13 atoms): 5 to 243 s each on 4 vCPUs (AMD EPYC, Intel Xeon).", "def2-TZVPD single points in PySCF, in four functionals in SMD water, and in ωB97M-V also in C-PCM and a vacuum, 9 runs (2 to 13 atoms): 11 to 311 s each on 4 vCPUs (AMD EPYC, Intel Xeon).", "a search of outer waters by a learned potential (OrbMol-v2, with a cheap continuum), 9 runs (38 to 49 atoms): 283 to 744 s each on 32 vCPUs (AMD EPYC, Intel Xeon).", "relaxation with outer waters by B3LYP-D4 in C-PCM water, in PySCF, 9 runs (38 to 49 atoms): 224 to 949 s each on 16 vCPUs (AMD EPYC, Intel Xeon).", "def2-TZVPD single points in PySCF, in three functionals in SMD water, 6 runs (45 to 49 atoms): 637 to 1,025 s each on 16 vCPUs (AMD EPYC, Intel Xeon).", "vibrations with outer waters by B3LYP-D4 in C-PCM water, in PySCF, 9 runs (38 to 49 atoms): 590 to 1,550 s each on 32 vCPUs (AMD EPYC).", "def2-TZVPD single points in PySCF, in three functionals in SMD water, 3 runs (38 atoms): 683 to 754 s each on 8 vCPUs (AMD EPYC)."]}